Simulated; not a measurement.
{"material": "amorphous SiO₂/largely crystalline HfO₂ with an oxide layer of 75% Lu and 25% W", "family": "dipole layers between amorphous silica and largely crystalline hafnia", "design": {"dopant": "W", "codopant": "Lu", "share": 75}, "added_cations_1e14_per_cm2": {"Lu": 5.44, "W": 1.81}, "method": "Learned potentials made this structure. NEP89 quenched the two films, and PET-MAD relaxed them, and then, with every mass set to 25 u, melted the middle of the stack at 5000 K, held it at 3200 K for 4.5 ps, cooled it to 1400 K in 9 ps and then to 100 K, and relaxed it. r²SCAN at 500 eV (PAW, Γ point, dipole correction) then relaxed it for up to 12 steps, towards 0.12 eV/Å. Atoms tagged 0 stayed where the potentials put them, and those tagged 2 moved as one body. The undoped stacks' and crystalline oxides' values were calculated beforehand in the DFT code, with the same PAW files. A threshold shift is the vacuum step of a blank, which is the same stack with a layer of HfO₂, less this stack's.", "check_against_measurements": "This method missed its check: for six elements, differences between mean shifts were 0.32 V off, where 0.25 was allowed and predicting no change gives 0.44. That supports a large change's direction, and not its size. The other quantities are unchecked. No measured shift was compared for Lu. No measured shift was compared for W.", "limits": "There is no silicon channel, gate metal or fixed charge, and the layer was put at the interface by hand. The potentials have no explicit long-range electrostatics. PET-MAD's energies favour large dipoles more than r²SCAN's do, so it probably exaggerates differences between layers. The slab's free faces can set its gap. The melt's height is fixed by an assumed volume for each oxide, which the added thickness mostly repeats.", "note": "This is one small glass. Its step scatters from glass to glass by 0.6 to 1.2 V, depending on the layer, so only the mean of many is a prediction. A state's shares are as the DFT code divides it among the atoms, and another division would give other shares.", "zero_of_the_shifts": "The blank only adds HfO₂ to HfO₂, which should shift nothing, yet its vacuum step lies 0.26 ± 0.05 V from that of the stack with no layer, for an unknown cause. So the zero of these shifts is unsure by about that much, and those from the blank were mostly more negative than the measured ones. This layer's mean shift is negative from the blank and positive from the stack with no layer, so the calculation doesn't show which way it moves a threshold.", "threshold_shift_of_all_cells_V": {"mean": -0.104, "standard_error": 0.07, "cells": 127, "mean_from_the_stack_with_no_layer": 0.164}, "r2SCAN": {"vacuum_step_hafnia_less_silica_eV": -0.103, "slab_gap_eV": 2.811, "highest_filled_state_shares": {"Si": 0.01, "O": 0.91, "Hf": 0.02, "Lu": 0.06, "W": 0.0}, "lowest_empty_state_shares": {"Si": 0.01, "O": 0.39, "Hf": 0.02, "Lu": 0.01, "W": 0.56}, "threshold_shift_V": -1.729, "largest_force_left_eV_per_angstrom": 0.092, "dopants": {"Lu": {"effective_coordination_number": 5.35, "oxygen_bond_angstrom": 2.209, "share_of_its_oxygens_on_Si": 0.22, "share_of_its_oxygens_on_Hf": 0.74}, "W": {"effective_coordination_number": 4.48, "oxygen_bond_angstrom": 1.833, "share_of_its_oxygens_on_Si": 0.2, "share_of_its_oxygens_on_Hf": 0.6}}, "Si_O_Si_bridges": 44, "oxygens_on_one_Si": 8, "O_O_bonds": 0}, "structure_from_the_learned_potentials": {"cell_angstrom": [10.5, 10.5, 30.0], "elements": "Si O O O O Si O Si O O O O O O O O Si O O O O Si Si O Si Si Si Si O O O O O O O O O Si O O O Si Si O O O Si O Si Si Si Si O O Si O O O O O O O Si Si O O Si Si O Si O O Hf O O O Hf O O Hf O Hf Hf Hf O O O Hf Hf Hf O O O O O O O O O O O Hf O Hf Hf O O O Hf Hf O Hf O Hf O O O O O Hf Hf O O O O O Hf O O O O Hf Hf O Hf O O O O O O O Hf Hf O Lu O Lu O O Lu O O W O O O W Lu O O Lu O O Lu O O", "tags": "11111001100110100000000001110111011111111100100110011011011010110000000121211111112121121212121212212222112111111121222221222111221221112222122211111111111111111111111", "positions_angstrom": [[2.623, 0.144, 11.574], [5.377, 2.482, 12.006], [7.648, 1.745, 13.133], [1.95, 9.665, 12.703], [3.992, 10.347, 10.724], [8.188, 0.898, 7.087], [1.486, 5.811, 5.438], [3.864, 2.86, 12.525], [10.16, 8.218, 12.563], [5.612, 6.841, 7.435], [10.018, 4.666, 8.698], [9.104, 4.585, 10.816], [1.584, 2.973, 17.248], [2.063, 1.444, 8.058], [8.797, 9.078, 10.557], [3.98, 1.221, 6.11], [5.26, 0.381, 6.68], [0.76, 6.857, 7.754], [5.217, 0.581, 8.281], [10.128, 4.132, 6.191], [8.543, 2.496, 7.414], [6.962, 6.324, 8.233], [1.515, 7.2, 6.347], [6.756, 0.891, 6.275], [4.861, 9.972, 9.389], [0.477, 9.372, 13.407], [9.641, 2.979, 10.488], [7.01, 2.756, 12.014], [9.312, 0.175, 6.113], [3.06, 3.973, 11.646], [7.946, 6.874, 11.822], [1.084, 5.243, 12.892], [3.102, 7.544, 6.561], [10.072, 0.288, 13.12], [3.76, 3.354, 14.116], [2.953, 1.492, 12.457], [6.264, 9.437, 10.0], [0.185, 4.897, 14.235], [1.518, 0.151, 10.383], [10.26, 1.793, 9.426], [6.816, 5.606, 9.723], [4.645, 3.894, 15.486], [1.259, 4.335, 6.152], [4.125, 8.691, 8.696], [1.452, 5.459, 10.137], [7.865, 5.227, 7.368], [2.407, 1.551, 6.428], [5.741, 0.261, 15.255], [8.662, 8.34, 11.991], [0.943, 5.465, 8.575], [9.067, 4.085, 7.446], [7.726, 9.168, 9.364], [6.153, 4.149, 15.142], [0.387, 9.993, 7.977], [8.481, 0.393, 13.427], [9.107, 4.965, 13.981], [1.448, 0.438, 5.732], [8.112, 2.352, 10.813], [4.245, 2.608, 16.415], [7.754, 7.709, 8.666], [0.54, 3.188, 11.33], [8.077, 10.421, 8.432], [7.742, 5.404, 11.087], [1.505, 4.505, 11.5], [0.643, 8.482, 5.795], [5.111, 9.277, 6.356], [0.287, 9.986, 6.354], [4.492, 8.036, 7.239], [2.027, 2.975, 5.694], [0.948, 0.635, 8.978], [1.867, 4.512, 7.655], [0.402, 5.869, 15.604], [8.515, 9.673, 23.023], [7.989, 9.65, 17.1], [4.634, 9.666, 24.51], [0.851, 2.782, 20.638], [10.255, 0.951, 20.45], [8.261, 7.823, 15.069], [6.274, 0.752, 18.581], [2.288, 6.138, 19.349], [3.959, 7.213, 18.472], [10.304, 7.95, 20.406], [0.68, 0.912, 24.12], [5.052, 7.836, 20.425], [7.4, 0.924, 22.74], [0.865, 6.217, 20.815], [8.802, 6.156, 20.788], [5.931, 0.919, 24.134], [7.678, 6.074, 19.032], [3.272, 6.157, 23.029], [6.107, 9.644, 20.639], [1.825, 9.659, 24.548], [0.813, 9.666, 20.612], [4.634, 6.161, 24.511], [3.565, 6.296, 20.911], [1.826, 6.157, 24.548], [5.714, 7.23, 15.299], [7.079, 6.173, 24.562], [1.829, 2.658, 24.547], [8.988, 4.297, 18.889], [4.684, 4.417, 22.546], [0.682, 7.91, 24.125], [4.68, 0.914, 22.548], [0.681, 4.41, 24.124], [2.27, 2.72, 19.154], [6.374, 4.502, 18.789], [4.637, 2.669, 24.503], [0.954, 4.719, 18.814], [4.717, 0.648, 16.922], [6.728, 9.074, 15.544], [8.513, 2.568, 16.814], [4.944, 0.898, 20.432], [6.04, 2.609, 20.58], [10.189, 4.46, 20.486], [9.927, 0.924, 22.536], [2.875, 0.205, 16.55], [9.931, 7.918, 22.541], [4.684, 7.909, 22.551], [9.884, 9.673, 24.494], [5.931, 4.419, 24.136], [8.517, 6.173, 23.029], [3.598, 9.537, 20.658], [7.402, 7.921, 22.743], [7.08, 2.67, 24.556], [7.077, 9.671, 24.553], [5.158, 8.956, 16.968], [5.011, 4.389, 20.404], [8.444, 5.932, 17.013], [2.153, 0.909, 22.732], [9.886, 6.168, 24.502], [8.817, 2.587, 20.856], [8.515, 2.674, 23.025], [3.27, 9.66, 23.031], [8.793, 9.709, 20.838], [7.573, 9.541, 19.206], [2.864, 7.78, 15.939], [9.929, 4.421, 22.54], [2.158, 7.908, 22.739], [7.402, 4.426, 22.745], [2.154, 4.409, 22.734], [3.509, 4.434, 19.055], [9.888, 2.669, 24.496], [5.933, 7.917, 24.138], [3.27, 2.661, 23.026], [6.541, 7.813, 18.911], [9.935, 7.677, 16.323], [0.14, 0.806, 16.36], [7.527, 5.741, 15.064], [0.564, 3.436, 14.873], [3.707, 1.11, 18.844], [2.255, 9.796, 18.939], [6.103, 6.12, 20.685], [1.277, 7.818, 18.74], [8.975, 0.844, 16.757], [9.086, 7.974, 18.797], [7.794, 9.472, 12.902], [1.099, 1.01, 18.951], [4.305, 7.198, 16.589], [7.519, 2.695, 19.075], [0.452, 8.974, 14.944], [6.965, 4.396, 12.131], [2.065, 1.973, 15.57], [8.336, 0.287, 15.054], [4.083, 5.329, 16.189], [10.304, 4.221, 16.997], [3.547, 2.599, 20.918], [8.965, 0.781, 18.708]]}, "structure_after_r2SCAN": {"cell_angstrom": [10.5, 10.5, 30.0], "elements": "Si O O O O Si O Si O O O O O O O O Si O O O O Si Si O Si Si Si Si O O O O O O O O O Si O O O Si Si O O O Si O Si Si Si Si O O Si O O O O O O O Si Si O O Si Si O Si O O Hf O O O Hf O O Hf O Hf Hf Hf O O O Hf Hf Hf O O O O O O O O O O O Hf O Hf Hf O O O Hf Hf O Hf O Hf O O O O O Hf Hf O O O O O Hf O O O O Hf Hf O Hf O O O O O O O Hf Hf O Lu O Lu O O Lu O O W O O O W Lu O O Lu O O Lu O O", "tags": "11111001100110100000000001110111011111111100100110011011011010110000000121211111112121121212121212212222112111111121222221222111221221112222122211111111111111111111111", "positions_angstrom": [[2.649, 0.076, 11.539], [5.496, 2.259, 11.748], [7.767, 1.518, 12.921], [2.081, 9.5, 12.602], [4.005, 10.349, 10.691], [8.188, 0.898, 7.087], [1.486, 5.811, 5.438], [4.025, 2.716, 12.311], [10.328, 7.988, 12.31], [5.612, 6.841, 7.435], [10.018, 4.666, 8.698], [9.146, 4.503, 10.771], [2.084, 2.475, 16.89], [2.063, 1.444, 8.058], [8.821, 9.016, 10.531], [3.98, 1.221, 6.11], [5.26, 0.381, 6.68], [0.76, 6.857, 7.754], [5.217, 0.581, 8.281], [10.128, 4.132, 6.191], [8.543, 2.496, 7.414], [6.962, 6.324, 8.233], [1.515, 7.2, 6.347], [6.756, 0.891, 6.275], [4.861, 9.972, 9.389], [0.601, 9.112, 13.229], [9.707, 2.946, 10.421], [7.102, 2.589, 11.881], [9.312, 0.175, 6.113], [3.23, 3.741, 11.33], [8.001, 6.723, 11.747], [1.468, 5.078, 12.759], [3.102, 7.544, 6.561], [10.186, 0.017, 12.886], [4.071, 3.279, 13.838], [3.034, 1.388, 12.463], [6.269, 9.439, 9.993], [0.559, 4.531, 14.015], [1.524, 0.151, 10.378], [10.276, 1.773, 9.34], [6.822, 5.547, 9.687], [5.053, 3.536, 15.192], [1.259, 4.335, 6.152], [4.125, 8.691, 8.696], [1.555, 5.443, 10.079], [7.865, 5.227, 7.368], [2.407, 1.551, 6.428], [6.094, -0.216, 14.811], [8.782, 8.141, 11.902], [0.943, 5.465, 8.575], [9.067, 4.085, 7.446], [7.73, 9.165, 9.366], [6.561, 3.676, 14.789], [0.387, 9.993, 7.977], [8.611, 0.194, 13.243], [9.498, 4.515, 13.671], [1.448, 0.438, 5.732], [8.187, 2.284, 10.661], [4.673, 2.167, 15.987], [7.754, 7.709, 8.666], [0.653, 3.139, 11.178], [8.077, 10.421, 8.432], [7.762, 5.274, 11.022], [1.71, 4.378, 11.333], [0.643, 8.482, 5.795], [5.111, 9.277, 6.356], [0.287, 9.986, 6.354], [4.492, 8.036, 7.239], [2.027, 2.975, 5.694], [0.948, 0.635, 8.978], [1.867, 4.512, 7.655], [0.757, 5.454, 15.391], [9.101, 9.128, 22.637], [8.566, 9.109, 16.691], [5.22, 9.121, 24.123], [1.414, 2.255, 20.235], [10.835, 0.408, 20.079], [8.657, 7.356, 14.648], [6.853, 0.257, 18.158], [2.828, 5.619, 18.99], [4.444, 6.822, 18.145], [10.852, 7.415, 20.033], [1.266, 0.366, 23.734], [5.6, 7.322, 20.047], [7.986, 0.379, 22.354], [1.439, 5.686, 20.47], [9.365, 5.643, 20.419], [6.518, 0.374, 23.748], [8.158, 5.54, 18.696], [3.858, 5.612, 22.643], [6.672, 9.132, 20.244], [2.412, 9.114, 24.162], [1.383, 9.126, 20.244], [5.221, 5.615, 24.125], [4.138, 5.748, 20.525], [2.413, 5.611, 24.162], [6.112, 6.835, 14.897], [7.666, 5.627, 24.176], [2.416, 2.112, 24.161], [9.508, 3.828, 18.534], [5.271, 3.871, 22.16], [1.269, 7.364, 23.739], [5.267, 0.369, 22.162], [1.268, 3.864, 23.738], [2.818, 2.174, 18.762], [6.887, 3.944, 18.434], [5.224, 2.123, 24.117], [1.489, 4.225, 18.453], [5.184, 0.215, 16.515], [7.169, 8.649, 15.125], [9.053, 2.119, 16.563], [5.507, 0.374, 20.045], [6.594, 2.07, 20.239], [10.748, 3.944, 20.114], [10.514, 0.378, 22.15], [3.357, -0.235, 16.141], [10.518, 7.372, 22.155], [5.271, 7.363, 22.165], [10.471, 9.127, 24.108], [6.517, 3.874, 23.75], [9.104, 5.627, 22.643], [4.165, 9.012, 20.29], [7.989, 7.375, 22.357], [7.666, 2.125, 24.17], [7.663, 9.125, 24.167], [5.651, 8.538, 16.628], [5.538, 3.85, 20.027], [8.772, 5.492, 16.661], [2.74, 0.364, 22.346], [10.472, 5.622, 24.116], [9.4, 2.056, 20.478], [9.102, 2.128, 22.639], [3.857, 9.115, 22.644], [9.357, 9.144, 20.449], [8.114, 9.008, 18.816], [3.318, 7.375, 15.593], [10.515, 3.876, 22.154], [2.744, 7.362, 22.353], [7.988, 3.88, 22.359], [2.74, 3.863, 22.348], [4.038, 3.905, 18.68], [10.474, 2.124, 24.11], [6.519, 7.371, 23.752], [3.856, 2.115, 22.64], [7.053, 7.3, 18.513], [10.194, 7.238, 16.12], [0.617, 0.439, 15.943], [7.9, 5.305, 14.719], [1.004, 3.057, 14.553], [4.259, 0.578, 18.456], [2.812, 9.228, 18.574], [6.656, 5.592, 20.291], [1.78, 7.28, 18.388], [9.486, 0.39, 16.459], [9.608, 7.44, 18.414], [7.912, 9.213, 12.872], [1.653, 0.455, 18.563], [4.772, 6.829, 16.253], [8.07, 2.171, 18.75], [0.627, 8.642, 14.732], [7.013, 4.237, 12.053], [2.513, 1.519, 15.163], [8.586, 0.086, 14.848], [4.578, 4.941, 15.962], [10.816, 3.726, 16.702], [4.106, 2.059, 20.521], [9.529, 0.226, 18.367]]}, "run_times": ["melt and quench of 2 cells with the learned potential PET-MAD, 64 runs (167 atoms): 3,317 to 6,830 s each on 4 vCPUs (AMD EPYC).", "r²SCAN relaxation, 128 runs (167 atoms): 148 to 882 s each on 16 vCPUs (AMD EPYC, Intel Xeon).", "HSE06 single point, 4 runs (167 atoms): 535 to 853 s each on 16 vCPUs (AMD EPYC, Intel Xeon)."]}